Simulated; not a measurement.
{"formula": "CsTlCoCl6", "space_group": "C2", "property": "band gap", "method": {"name": "HSE06, without phonons or spin–orbit coupling, but for the values that name the coupling", "program": "dft", "known_error": "In our tests on 44 magnetic insulators of 3d metals, HSE06 missed the measured gap, mostly an edge of absorption, by 0.7 eV on average, and was usually too wide."}, "notes": ["Whether the gap is direct is judged in the zone of the magnetic cell, which is twice as large as the crystal's primitive cell and folds its bands.", "Excitations within a partly filled d shell can absorb light far below this gap.", "That is with the moments along c, and is only an estimate, since a magnet's band edges may be other states in the two methods.", "The remaining notes are on the crystal's structure and ground state.", "The crystal's structure is within 0.1 Å of space group P312.", "r²SCAN+U+rVV10 can choose the wrong magnetic order, or give one to a crystal that really has none."], "caution": "The crystal's structure or ground state is in some doubt; see the notes after the results.", "values": {"band_gap_eV": 3.4, "gap_type": "indirect, but nearly direct", "least_direct_gap_eV": 3.41, "band_gap_with_spin_orbit_eV": 3.41, "sizes_of_the_largest_moments_within_atomic_spheres_μB": {"Co": 2.69}}, "structure": {"cell": {"a": 6.498, "b": 11.343, "c": 7.767, "beta": 90.01}, "sites": [["Cs", "2a", 0, 0, 0], ["Tl", "2b", 0, 0.3339, 0.5], ["Co", "2b", 0, 0.6667, 0.5], ["Cl", "4c", 0.1252, 0.5086, 0.6892], ["Cl", "4c", 0.1687, 0.8119, 0.6859], ["Cl", "4c", 0.1947, 0.1791, 0.6857]], "relaxed_in": "r²SCAN+U+rVV10 (U = 2.3 eV on Co)", "starting_structure": "a calculated one from the Alexandria database"}, "ground_state": {"method": "r²SCAN+U+rVV10", "program": "dft", "energy_above_hull_meV_per_atom": 40, "band_gap_eV": 2.62, "band_gap_with_spin_orbit_eV": 2.63, "magnetic_order": "antiferromagnetic", "kind_of_order_is_decided_in_this_method": false}, "notes_on_the_results": {"notes": ["The gap with spin–orbit coupling is HSE06's, plus the 0.01 eV that the coupling adds to the gap in r²SCAN+U+rVV10 on this structure.", "The remaining notes are on the crystal's structure and ground state.", "The magnetic order is undecided, since the lowest states are too close to rank with confidence."]}, "run_times": {"this_property": ["HSE06 single point with band energies (18 atoms, 12 k-points, bands at 4 k-points, spin-polarised): 95 s on 32 vCPUs (Intel Xeon)."]}}